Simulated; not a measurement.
{"property": "binding of a point defect to a dislocation", "host": "GaN", "host_structure": "wurtzite", "dislocation": "threading edge (a-type) dislocation", "burgers_vector": "1/3⟨11-20⟩, 3.18 Å long", "line": "[0001]", "glide_plane": "{1-100}", "form": "8 ring (rings as seen along the line), which in r²SCAN lies 0.12 eV/Å above the lowest form found", "defect": "interstitial N", "series": ["Interstitials at the threading edge (a-type) dislocation (8 ring) in GaN, by defect", "Interstitial N at the dislocations of GaN, by dislocation"], "definition": "The defect's energy in the perfect crystal less that at its best place found at the core, each over the same cell without it, so that a positive value means attraction. The defect is defined by the atoms added and removed, and may take any shape. The main value has the Fermi level at the middle of each method's own gap, and on each side the charge that HSE06 makes stable there, among those found. The cores' own bands keep their filling.", "cell": "A periodic cell of 680 atoms, 10.4 Å long along the line, has two straight dislocations of opposite sign. Each lies 18 Å from the nearest other, and the cell was strained to cancel its mean stress, except along the line. One dislocation takes the defect.", "method": "Plane-wave PAW DFT in our DFT code, at 0 K, with no vibrations or spin–orbit coupling. Every run has a cutoff of 330 eV (the middle of its fade, and below the program's default for many elements) and Gaussian smearing of 0.01 eV. r²SCAN relaxed the structures, at its own lattice. The values in HSE06 and a dielectric-dependent r²SCAN hybrid (18.4% exact exchange, which is 1/ε∞ in r²SCAN) are single points on those. Each supercell's energy follows our DFT code's search for lower electronic states, magnetic ones included. The reference is a perfect supercell of 672 atoms with the same length along the line. Forces are under 0.02 eV/Å, at the k-point (¼, ¼, ¼). Charged cells have Kumagai and Oba's correction, with r²SCAN's static permittivity (a mean of 9.9), and the two cells are aligned by the potential at the atoms farthest from the cores. A charge counts only where our own test finds its carriers bound to the defect, and not spread through the cell or along a core. A carrier that only a hybrid's own relaxation would trap is missed.", "search": "At the core the learned potential PET-MAD made 96 relaxations, from unlike hollows and other places and from random leaps. At each charge of the main search another learned potential relaxed 76 starts. In 448 more in all, the interstitial had changed places with a near atom. DFT relaxed 43 structures: the lowest of those, and at other charges its own lowest and some with a bond opened. The perfect crystal was searched likewise, with 23 in DFT.", "known_errors": "This kind of calculation missed its small check against measurements. In Si, r²SCAN binds neutral O 44% and neutral B 90% more strongly than measured, and neutral Au 53% more weakly, though measurements average over sites. A weaker check of sites, mostly against images of nitride alloys, passed with 9 of 10: in eight cases in GaN, AlN and diamond (four from one experiment) r²SCAN puts the solute on the observed side of the core, as its size alone would, and in GaN it picks the dislocation that gathers more Al, but not the one that gathers more Mg. Binding energies in other hosts, and the charge levels, are unchecked. In 15 repeats, a cell with 1.8 times the atoms changed r²SCAN's binding by 0.025 eV (3%) on average, and by up to 0.08 eV (20%) for a charged dopant in GaAs. In 5, a longer line changed it by 0.016 eV (1%) on average. In 29 random cases, two searches from different seeds, one twice as wide and neither with exchanges of atoms, gave main values within 0.05 eV in 25. For a vacancy and an interstitial in SiC they differed by 0.6 and 0.7 eV (19 and 66%). In 6 cases the energy at some charge differed by over 0.1 eV, so the other charges and the levels are less sure. On 67 bindings in 14 semiconductors, r²SCAN in VASP differed by 0.024 eV (2%) on average, and at most by 0.18 eV (43%), for Cu in InP. That leaves out five in which VASP ended in another spin state, and those in which it gave no value. In 58 tests of r²SCAN, PBEsol and RPBE on small cells, these settings gave forces within 0.5% of those at 600 eV with the default cores.", "doubts": ["Some of these results are doubtful; see the notes after them."], "charge": {"at_the_core": 0, "in_the_perfect_crystal": 1}, "second_code": {"about": "r²SCAN single points on the same structures and k-points, in VASP at 520 eV with its own PAW files and from the same starting moments, with the charge +1 on both sides.", "binding_eV": {"VASP": 3.72, "our DFT code": 3.88}}, "charge_levels": {"about": "Transitions between the charges that count, in eV above the perfect crystal's valence edge, so with no shallow, hydrogen-like ones. HSE06 has only the charges that r²SCAN makes stable, or nearly so, in or near its gap, at the core or in the crystal. The core's are given only within the window in which the clean core stays neutral, as judged by the clean array's bands and by opening or forming a bond to trap two carriers, with like trials of one. Here it's narrowed by a deeper trap, which separate runs found by relaxing a guest's charged form without the guest.", "r²SCAN": {"crystal's_gap": 2.37, "in_the_perfect_crystal": {"+1/0": 1.47, "0/−1": 2.06}, "window": [0.5, 2.03], "at_the_core": {"+1/0": 1.14, "0/−1": 1.3}, "binding_eV_with_the_Fermi_level_at_the_window's_ends": [3.88, 4.93]}, "HSE06": {"crystal's_gap": 3.21, "in_the_perfect_crystal": {"+2/+1": 0.28, "+1/0": 1.97, "0/−1": 2.62}, "window": [0.65, 2.76], "at_the_core": {"+3/+2": 0.8, "+2/+1": 0.95, "+1/0": 1.6, "0/−1": 1.98, "−1/−2": 2.7}, "binding_eV_with_the_Fermi_level_at_the_window's_ends": [4.5, 5.13]}}, "structures_in_r²SCAN": {"about": "Of the main states. Atoms are given in Å from the middle of the defect, with z along the line, and at the core y normal to {1-100}. The crystal's nearest neighbours are 1.95 Å apart. An interstitial's clean site is the six nearest atoms of the clean cell.", "clean_core": {"period_ang": 5.18, "in_5.18_ang_of_line": {"rings_of_3_4_5_or_7_atoms": {}, "atoms_without_their_four_usual_neighbours": {"Ga bonded to 3 N": 1, "N bonded to 3 Ga": 1}}, "shortest_and_longest_bonds_ang": {"Ga–N": [1.82, 2.22]}, "least_and_greatest_bond_angle_deg": [90, 129]}, "at_the_core": {"ang_from_the_core's_middle": 1.4, "side": "away from the extra half-plane (stretched)", "clean_site's_Voronoi_volume_percent_over_the_crystal's": 7.9, "electron's_potential_energy_at_the_clean_site_over_the_far_atoms'_eV": -0.03, "nearest_atoms": "a central N with 2 N + 1 Ga at 1.40–2.07 Å", "host_atoms_that_moved_over_0.3_bonds": 6, "moment_added_to_the_cell_muB": 1.0, "atoms": ["N -0.07 -0.06 0.16", "N -0.99 0.95 -0.23", "N -0.36 -1.35 -0.30", "Ga 1.96 0.13 0.50", "Ga -1.01 0.96 -2.39", "Ga -0.37 -1.39 -2.40", "Ga 1.03 -2.63 0.36", "Ga -2.86 0.38 0.36", "N 2.44 -1.57 -0.27", "Ga -0.62 2.92 0.38", "N 1.94 0.16 2.39", "Ga -1.87 -2.48 0.36"]}, "in_the_perfect_crystal": {"nearest_atoms": "2 N at 0.57–0.69 Å from the defect's middle", "host_atoms_that_moved_over_0.3_bonds": 1, "moment_added_to_the_cell_muB": 2.0, "charge_correction_eV": 0.06, "atoms": ["N 0.00 0.47 0.33", "N 0.00 -0.57 -0.39", "Ga -1.82 1.06 0.75", "Ga 1.82 1.06 0.75", "Ga 0.00 -0.14 -2.30", "Ga 0.00 -2.23 0.64", "Ga 0.00 -0.05 3.17", "N -3.18 -0.05 -0.01", "N 3.18 -0.05 -0.01", "N 0.00 -1.91 2.54", "N -1.59 0.86 -2.64", "N 1.59 0.86 -2.64", "N -1.63 2.79 -0.02", "N 1.63 2.79 -0.02", "N -1.64 0.89 2.65", "N 1.64 0.89 2.65", "N 1.64 -2.91 -0.05", "N -1.64 -2.91 -0.05", "N 0.00 -2.00 -2.73"]}}, "notes_on_the_results": {"doubts": ["Atoms over two bonds from the defect moved by up to 0.8 Å, so the core has shifted or been rebuilt, and the value holds for one defect in each 10 Å of line.", "This form of the core is metastable, and its atoms have moved, so part of the binding may be its own fall towards a lower form."]}, "run_times": ["r²SCAN relaxation of the host alone in the dipole's cell, with a search for lower electronic states, in our DFT code (680 atoms): 1,029 s on 32 vCPUs (AMD EPYC).", "a search of a defect's sites and shapes, with the learned potential PET-MAD, 2 runs (672 to 680 atoms): 446 to 577 s each on 16 vCPUs (AMD EPYC).", "r²SCAN relaxation of the defect in the dipole's cell, with a search for lower electronic states, in our DFT code, 43 runs (681 atoms): 42 to 247 s each on one H100.", "relaxations with a learned potential, and not DFT, 24 runs (673 to 681 atoms): 11 to 47 s each on one shared H100.", "HSE06 single point of the defect in the dipole's cell, with a search for lower electronic states, in our DFT code, 7 runs (681 atoms): 85 to 268 s each on one H100.", "HSE06 single point of the host alone in the dipole's cell, with a search for lower electronic states, in our DFT code (680 atoms): 77 s on one H200.", "r²SCAN relaxation of carriers that the clean core traps, in the dipole's cell, with a search for lower electronic states, in our DFT code, 2 runs (680 atoms): 3,060 to 13,334 s each on 32 vCPUs (AMD EPYC).", "r²SCAN relaxation of carriers that the clean core traps, in the dipole's cell, with a search for lower electronic states, in our DFT code, 7 runs (680 atoms): 47 to 89 s each on one H100.", "r²SCAN relaxation of the host after the guest has left, in the dipole's cell, with a search for lower electronic states, in our DFT code (680 atoms): 53 s on one H100.", "HSE06 single point of carriers that the clean core traps, in the dipole's cell, with a search for lower electronic states, in our DFT code (680 atoms): 86 s on one H100.", "dielectric-dependent r²SCAN hybrid single point of the defect in the dipole's cell, with a search for lower electronic states, in our DFT code (681 atoms): 119 s on one H100.", "dielectric-dependent r²SCAN hybrid single point of the host alone in the dipole's cell, with a search for lower electronic states, in our DFT code (680 atoms): 110 s on one H100.", "r²SCAN relaxation of the host alone in the perfect supercell, with a search for lower electronic states, in our DFT code (672 atoms): 531 s on 32 vCPUs (AMD EPYC).", "r²SCAN relaxation of the defect in the perfect supercell, with a search for lower electronic states, in our DFT code, 23 runs (673 atoms): 37 to 410 s each on one H100.", "HSE06 single point of the defect in the perfect supercell, with a search for lower electronic states, in our DFT code, 4 runs (673 atoms): 84 to 157 s each on one H100.", "HSE06 single point of the host alone in the perfect supercell, with a search for lower electronic states, in our DFT code (672 atoms): 81 s on one H100.", "dielectric-dependent r²SCAN hybrid single point of the defect in the perfect supercell, with a search for lower electronic states, in our DFT code (673 atoms): 106 s on one H100.", "dielectric-dependent r²SCAN hybrid single point of the host alone in the perfect supercell, with a search for lower electronic states, in our DFT code (672 atoms): 99 s on one H200."]}